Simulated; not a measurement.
{"formula": "Rb2MnFeSe4", "space_group": "Fddd", "property": "magnetic ground state among collinear orders", "method": {"name": "r²SCAN+rVV10", "program": "dft", "known_error": "On metals of V to Ni other than oxides and halides in our tests, it told rightly whether a magnet has a net moment or is an antiferromagnet in 82 of 96, made strong magnets' net moments 14% too large on average, and gave moments to 13 of 22 that have no magnetic order. Its competing phases and elements may have used any of our builds. Put on one zero, their energies agreed within 0.13 meV per atom in nine of ten, but about one magnetic run in fifty ended in another state."}, "notes": ["The moments are spins alone, and a site's is that within a sphere whose radius is about 0.4 of its atom's shortest bond.", "Plain r²SCAN's moments in the antiferromagnetic metals that we tested were about right where the measured ones are large, but 1 to 2 μB too high where those are about 2 μB or less. Plain r²SCAN also gives moments, small or large, to many metals that have no magnetic order.", "Without a U, r²SCAN+rVV10 can turn an insulating sulfide or selenide with moments into a metal, as r²SCAN did GaV₄S₈ in our tests, though most such metals had no gap in HSE06 either."], "caution": "Some of these results are doubtful; see the notes after them.", "values": {"magnetic_order": "antiferromagnetic", "kind_of_order_is_decided_in_this_method": true, "net_moment_μB_per_formula_unit": 0.0, "site_moments_μB": {"Mn": [3.46, -3.46], "Fe": [3.35, -3.35], "Se": [0.13, -0.13]}, "list_of_orders": [{"order": "the ground state's order (spins opposed in all of the Fe–Mn pairs at 2.91 Å, none at 6.62 Å and half of the Mn–Mn pairs at 7.07 Å)", "energy_meV_per_magnetic_atom": -434}, {"order": "spins opposed in all of the Fe–Mn pairs at 2.91 Å, all at 6.62 Å and all of the Mn–Mn pairs at 7.07 Å", "energy_meV_per_magnetic_atom": -424}, {"order": "spins opposed in all of the Fe–Mn pairs at 2.91 Å, all at 6.62 Å and half of the Mn–Mn pairs at 7.07 Å", "energy_meV_per_magnetic_atom": -418}, {"order": "Fe opposed to Mn (spins opposed in all of the Fe–Mn pairs at 2.91 Å, all at 6.62 Å and none of the Mn–Mn pairs at 7.07 Å)", "energy_meV_per_magnetic_atom": -414}, {"order": "parallel spins", "energy_meV_per_magnetic_atom": 0}]}, "structure": {"origin_choice": 2, "cell": {"a": 5.829, "b": 13.235, "c": 24.306}, "sites": [["Rb", "16g", 0.125, 0.125, 0.4465], ["Mn", "8a", 0.125, 0.125, 0.125], ["Fe", "8b", 0.125, 0.125, 0.625], ["Se", "32h", 0.1276, 0.2759, 0.32]], "relaxed_in": "r²SCAN+rVV10", "starting_structure": "a calculated one from the Alexandria database"}, "ground_state": {"method": "r²SCAN+rVV10", "program": "dft", "energy_above_hull_meV_per_atom": 39}, "notes_on_the_results": {"notes": ["By their coarse meshes of k-points, the list's energies can be several meV off.", "Spins are opposed in all of the Fe–Mn pairs at 2.91 Å. The spins form alternating (101) layers, 2.8 Å apart.", "This is the lowest state found from 28 collinear starts. The list's distances and energies, per Mn or Fe atom, are from rougher runs with fewer k-points, on one structure close to the final one. With the two compared states relaxed and with the full k-points, this state lies 327 meV per Mn or Fe atom below parallel spins. The list leaves out further states, from −241 up.", "In its magnetic order, a distortion strains the crystal by up to 0.7% and shifts atoms by up to 0.03 Å, which is averaged out in the structure that is given."]}}